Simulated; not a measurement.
{"defect": "a vacancy of S", "passivant": "F", "place": "1.5 Å into the monolayer MoS₂ from interface 1, monolayer MoS₂ under amorphous SiO₂", "stack": "amorphous SiO₂ on monolayer MoS₂", "series": ["the passivants of one S vacancy (at S10, a vacancy of S) in a stack of amorphous SiO₂ on monolayer MoS₂, by the passivant"], "model": "The clean cell has 183 atoms and is 12.7 × 11.0 Å in the plane. It repeats 6 Å of monolayer MoS₂ and 16 Å of amorphous SiO₂, with no vacuum. The periodic stack alternates unstrained monolayer MoS₂ with amorphous SiO₂, whose outermost O atoms are 14 Å apart, across van der Waals gaps. The oxide's faces have 2.9 hydroxyl groups per nm². The oxide was melted and quenched alone, between flat walls, on the learned potential NEP89, and then annealed on the learned potential PET-MAD, while a restraint kept the film from polarising along the normal. This one was chosen from 8 that r²SCAN+rVV10 relaxed, by their energies, gaps, built-in fields and odd coordinations. r²SCAN+rVV10 aged it by keeping whichever of 84 local disturbances lowered it, and relaxed its atoms and its period. It is one model of many possible local structures.", "method": "Plane-wave PAW DFT in our DFT code, with waves that fade out about a cutoff of 510 eV and end at 561, the one k-point (¼, ¼, ¼) and 0.01 eV of Gaussian smearing. The meta-GGA r²SCAN and the screened hybrid HSE06 each relaxed all the atoms, at a fixed lattice. In this stack r²SCAN has rVV10 and HSE06 has D3(BJ), and the others have no dispersion. In the model that corrects for periodic images, the sheet has its bulk crystal's permittivities over one layer's spacing, and a further 0.6 Å of vacuum, with smoothed edges, parts it from the insulator on each side. That width was fitted to the far atoms' potentials in 58 charged states of such stacks with glasses, and in five with h-BN. The learned potential PET-MAD, which knows no charge, relaxed 48 starts of the bare defect and 42 with the passivant, and proposed their forms. Rough neutral single points, and then the relaxed states' orbitals, suggested which charges could be stable with the Fermi level between about -0.3 and 2.4 eV on HSE06's scale below. No charge past ±4 was tried, nor past ±2 in a cell that differs from the clean one only by an O atom or an added H. r²SCAN relaxed the likeliest forms, and any that were built by rule, with the charge +4, +3, +2, +1, 0, −1, −2, −3 or −4 when bare and +1, 0, −1, −2, −3 or −4 with the passivant. In each charge that the bare defect or the passivated one held, it also relaxed any new form among the lowest two that another learned potential found from those forms and 32 or more distortions. For the bare and the passivated defect that search had two rounds, whose starts and forms are counted together, repeats included. The second had more and other distortions, and handed up to twice as many forms to r²SCAN. HSE06 relaxed the lowest of them, and further starts. Each charge's lowest state was then solved again with a free spin and a search for lower electronic states. A charge counts only if it stays at the defect, and its periodic images are removed by this study's own solution of Komsa and Pasquarello's model for layered dielectrics. The single points are only of the charges that HSE06 holds. So small a cell can't show a shallow level. A layer's band edges are calculated apart, in the same functional on a k-mesh, and lined up by the potential at its inner atoms. They are the bulk material's, and lack a thin layer's confinement, though a monolayer's are those of the lone sheet. A crystal's have r²SCAN's shift from spin–orbit coupling, which nothing else has, and a glass's lie in the tails of its bands. No energy has vibrations or temperature.", "known_errors": "Against 10 measured activation energies of H₂'s reaction with dangling bonds and of the H's loss, with zero-point terms, HSE06 was 0.35 eV off on average (16% of their size). That missed our marks, but beat predicting no change between like cases. The others' mean misses were: HISS 0.36 eV (17%), r²SCAN 0.39 eV (18%). At the Si and Ge of a channel, its barriers counted from H₂ in the gas were on average 0.33 eV too low (21%), and its energies to free an H atom 0.48 eV too high (18%). Some of the measured barriers count from H₂ dissolved in the oxide, which could move that first error by 0.1 eV (6%) either way. Those are all in Si, SiGe, SiC or SiO₂, and no other material's, passivant's or step's energy was checked. r²SCAN's anharmonic X–H stretches were on average 2.6% from 12 measured ones, some of them on free surfaces. That failed our check, as it did no better between like cases than predicting no change. Against 10 measured levels of dangling bonds at Si and SiC under SiO₂, HSE06 was 0.58 eV off on average (28% of the gap). That failed our check, as it did no better between like cases than predicting no change. On Si its +1/0 levels were on average 0.31 eV too low (28%), and its 0/−1 levels 0.13 eV too high (12%). On SiC those of a C adatom over a second-layer C, which may not be the measured centre, were 2.01 eV too high (62%). Against 46 measured levels of main-group defects in bulk crystals, placed in the middle of such stacks' channels, HSE06 gave a value for 43, and was 0.13 eV off on average (7% of the gap). That missed our marks, but beat predicting no change between like cases. Against 24 measured levels of transition metals placed likewise, HSE06 was 0.18 eV off on average (13% of the gap). That passed our check. Against 9 measured levels in insulators, which are less surely assigned, HSE06 gave a value for 7, and was 0.54 eV off on average (8% of the insulator's calculated gap), mostly too low. That missed our marks, but beat predicting no change between like cases. Against 36 measured valence offsets at insulators, HSE06 was 0.73 eV off on average (36% of their size), mostly too low. That missed our marks, but beat predicting no change between like cases. HSE06's isotropic hyperfine couplings were a median of 22% from 9 measured ones. That missed our marks, but beat predicting no change between like cases. This stack's HSE06 barrier for holes from MoS₂ into amorphous SiO₂, as a mean over its interfaces, is 1.17 eV (30%) under one laboratory's measurement. A 4×4 k-mesh moved r²SCAN's formation energies of seven defects by up to 0.03 eV (about 1%) in a stack on Si that is 12 Å wide, and a Si vacancy's by 0.18 eV (about 5%) in one of 11 Å. The search for forms had one round unless the method says two, and it can miss a lower one, above all in a glass. After one round, a harder search put some charge over 0.1 eV lower in r²SCAN in 18 of 70 random defects, by 0.55 eV on average (19% of those formation energies) and up to 1.3. After two, a third round did so in 8 of 50 others, by 0.47 eV on average (23% of those formation energies) and up to 1.0. A state with fewer than two unpaired electrons had our DFT code's light search for lower electronic states, and its standard one lowered none of 180 such states. In 139 defects, VASP's r²SCAN levels on the same structures differed by 0.02 eV on average (0.8% of the first layer's HSE06 gap). In 73 cases drawn at random, a wider search from another seed found a passivated form over 0.1 eV lower in r²SCAN for 21, by up to 3.44 eV (74% of its binding energy). In 69 cases, VASP's r²SCAN binding energy on the same structures differed by 0.03 eV on average (0.5%).", "notes": ["The lone interstitial: In HSE06's charge +1 it brings the new bond S13–F184. In HSE06's charge −1 it brings the new bond H179–F184. In HSE06's charge −1, −2, −3 and −4 the whole sheet has slid along the film, as only so small a cell allows. That is in its energy. In HSE06 the far atoms' potential fits the model of charge −2, −3 and −4 poorly, so its correction is less sure.", "Bare: In r²SCAN charge −2 lies 0.21 eV lower, by its relaxation alone, once the defect has moved to a site nearby, which isn't counted here.", "Bare: In charge −2 the atoms ended in different forms in HSE06 and r²SCAN, so part of their difference is one of structure.", "Bare: In HSE06's charge −2 the whole sheet has slid along the film, as only so small a cell allows. That is in its energy.", "Bare: HSE06's charge −1 has opposed spins, and is a broken-symmetry state.", "Bare: At a level outside the gap of monolayer MoS₂, one of the two charges would in time give its carrier to those bands. It stays at the defect here, since this thin cell's gap is wider or its own atoms hold it.", "Bare: In HSE06's charge −2 the atoms that have moved or rebonded reach nearly or right across the cell, so that form may need its own periodic images. "], "conventions": "Edges, levels and orbitals count from each functional's own valence edge of monolayer MoS₂, where that layer comes nearest to the bare defect, though a lone interstitial inside that layer counts from the edge at its own place. A built-in field makes that edge vary with depth, which moves any energy that changes the charge. A binding energy is what it takes to remove the passivant, and a reaction energy is negative where passivation gives energy off. An energy at an edge or at mid-gap has the Fermi level there in monolayer MoS₂, and each defect in its lowest held charge. Atoms keep their numbers in the clean stack, added ones follow those, and z runs across the layers. Each near atom is at its periodic image nearest the defect, so a bond may cross the cell's edge. An IAO charge is an atom's charge in our DFT code's intrinsic atomic orbitals.", "band_edges_eV": {"HSE06": {"monolayer MoS₂": {"valence": 0.0, "conduction": 2.12}, "amorphous SiO₂": {"valence": -2.7, "conduction": 4.77}}, "HISS": {"monolayer MoS₂": {"valence": 0.0, "conduction": 2.14}, "amorphous SiO₂": {"valence": -3.33, "conduction": 5.22}}, "TASK": {"monolayer MoS₂": {"valence": 0.0, "conduction": 1.76}, "amorphous SiO₂": {"valence": -2.31, "conduction": 6.19}}, "r²SCAN": {"monolayer MoS₂": {"valence": 0.0, "conduction": 1.73}, "amorphous SiO₂": {"valence": -2.06, "conduction": 4.18}}}, "binding_energy_eV": {"against a free F atom": {"with both in charge +1": {"HSE06": 5.4, "HISS": 5.42}, "with both in charge 0": {"HSE06": 4.29, "HISS": 4.44, "r²SCAN": 4.49}, "with both in charge −1": {"HSE06": 3.79, "HISS": 3.57, "r²SCAN": 4.12}, "at the valence edge": {"HSE06": 5.35, "HISS": 5.37, "r²SCAN": 5.45}, "at mid-gap": {"HSE06": 4.29, "HISS": 4.44, "r²SCAN": 4.58}, "at the conduction edge": {"HSE06": 3.79, "HISS": 3.52, "r²SCAN": 4.12}}, "against interstitial F, as found at one place 0.3 Å into the amorphous SiO₂": {"at the valence edge, where HSE06 gives that the charge +1": {"HSE06": 3.09, "r²SCAN": 3.24}, "at mid-gap, where HSE06 gives that the charge −1": {"HSE06": 1.51, "r²SCAN": 1.51}, "at the conduction edge, where HSE06 gives that the charge −1": {"HSE06": -0.05, "r²SCAN": 0.18}}}, "reaction_energy_at_mid-gap_eV": {"exchanging atoms with F₂ molecules": {"HSE06": -3.51, "HISS": -3.79, "r²SCAN": -3.72}, "from HF, giving off 1/2 H₂": {"HSE06": -0.61, "HISS": -0.75, "r²SCAN": -0.91}}, "effect on the gap of monolayer MoS₂": {"bare, it has a deep level in the gap; with the passivant, it has a deep level in the gap": ["HSE06", "HISS", "TASK", "r²SCAN"]}, "lowest_held_charges_as_the_Fermi_level_rises_through_that_gap": {"bare": {"HSE06": ["0", "−1"], "HISS": ["0", "−1", "−2"], "TASK": ["0", "−1"], "r²SCAN": ["0", "−1"]}, "passivated": {"HSE06": ["+1", "0", "−1"], "HISS": ["+1", "0", "−1"], "TASK": ["+1", "0"], "r²SCAN": ["+1", "0", "−1"]}}, "charge_transition_levels_eV": {"bare": {"+1/0": {"HSE06": -0.06, "HISS": -0.05, "TASK": -0.15}, "0/−1": {"HSE06": 1.45, "HISS": 1.18, "TASK": 1.44, "r²SCAN": 1.33}, "−1/−2": {"HSE06": 2.13, "HISS": 2.09, "TASK": 2.14, "r²SCAN": 2.09}}, "passivated": {"+1/0": {"HSE06": 1.06, "HISS": 0.93, "TASK": 1.08, "r²SCAN": 0.95}, "0/−1": {"HSE06": 1.95, "HISS": 2.05, "TASK": 1.78, "r²SCAN": 1.7}}}, "agreement_of_the_functionals": {"spread_of_the_binding_energy_at_mid-gap": "0.29 eV, or 7% of HSE06's binding energy", "all_give_the_reaction_with_the_elements_one_sign": true}, "bare_at_mid-gap_in_HSE06": [{"charge": "0", "net_spin_moment_mu_B": 0, "atoms": [{"atom": "Mo23", "bonds_angstrom": {"S11": 2.355, "S25": 2.373, "S14": 2.377, "S24": 2.381, "S13": 2.385}, "iao_charge": 0.37, "iao_charge_in_the_clean_stack": 0.41}, {"atom": "Mo9", "bonds_angstrom": {"S11": 2.356, "S4": 2.37, "S3": 2.372, "S5": 2.376, "S2": 2.383}, "iao_charge": 0.38, "iao_charge_in_the_clean_stack": 0.41}, {"atom": "Mo20", "bonds_angstrom": {"S11": 2.356, "S7": 2.371, "S22": 2.372, "S8": 2.374, "S21": 2.383}, "iao_charge": 0.38, "iao_charge_in_the_clean_stack": 0.41}], "distances_across_the_defect_angstrom": {"Mo23–Mo20": 3.08, "Mo23–Mo9": 3.08, "Mo9–Mo20": 3.08}, "largest_move_of_a_host_atom_angstrom": {"within 5 Å": 0.13, "beyond": 0.13}, "localised_orbitals": [{"eV": -0.2, "spin": "both", "filling": 1.0, "share_on_the_near_atoms": 0.49, "largest_shares": {"Mo9": 0.1, "Mo20": 0.1, "Mo23": 0.09, "Mo29": 0.04}}, {"eV": 1.76, "spin": "both", "filling": 0.0, "share_on_the_near_atoms": 0.78, "largest_shares": {"Mo20": 0.26, "Mo23": 0.2, "Mo9": 0.11}}, {"eV": 1.79, "spin": "both", "filling": 0.0, "share_on_the_near_atoms": 0.79, "largest_shares": {"Mo9": 0.27, "Mo23": 0.18, "Mo20": 0.12}}], "included_correction_for_periodic_images_eV": 0.0}], "passivated_in_HSE06": [{"charge": "+1", "net_spin_moment_mu_B": 0, "atoms": [{"atom": "F184", "bonds_angstrom": {"Mo23": 2.194, "Mo9": 2.199, "Mo20": 2.2}, "bond_angles_degrees": [91.9, 92.0, 92.1], "iao_charge": -0.49}], "new_bonds_angstrom": {"Mo9–F184": 2.2, "Mo20–F184": 2.2, "Mo23–F184": 2.19}, "largest_move_of_a_host_atom_angstrom": {"within 5 Å": 0.15, "beyond": 0.61}, "localised_orbitals": [{"eV": 1.35, "spin": "both", "filling": 0.0, "share_on_the_near_atoms": 0.61, "largest_shares": {"Mo20": 0.16, "Mo23": 0.15, "Mo9": 0.12, "Mo42": 0.04}}], "included_correction_for_periodic_images_eV": 0.11}, {"charge": "0", "net_spin_moment_mu_B": 1, "atoms": [{"atom": "F184", "bonds_angstrom": {"Mo20": 2.131, "Mo9": 2.133}, "bond_angles_degrees": [94.5], "iao_charge": -0.52}, {"atom": "Mo23", "bonds_angstrom": {"S25": 2.359, "S14": 2.359, "S11": 2.361, "S24": 2.389, "S13": 2.393}, "iao_charge": 0.47, "iao_charge_in_the_clean_stack": 0.41}], "new_bonds_angstrom": {"Mo9–F184": 2.13, "Mo20–F184": 2.13}, "largest_move_of_a_host_atom_angstrom": {"within 5 Å": 0.2, "beyond": 0.06}, "hirshfeld_spins": {"Mo23": 0.8}, "hyperfine_couplings_MHz": [{"atom": "F184", "isotope": "F-19", "isotropic": 380.0, "principal_values": [289.1, 290.6, 560.4]}, {"atom": "Mo23", "isotope": "Mo-95", "isotropic": 58.0, "principal_values": [15.7, 57.8, 100.4]}, {"atom": "Mo35", "isotope": "Mo-95", "isotropic": -5.3, "principal_values": [-9.0, -4.9, -1.9]}, {"atom": "Mo12", "isotope": "Mo-95", "isotropic": -4.8, "principal_values": [-8.5, -4.5, -1.5]}], "localised_orbitals": [{"eV": 0.55, "spin": "up", "filling": 1.0, "share_on_the_near_atoms": 0.77, "largest_shares": {"Mo23": 0.42, "F184": 0.07}}], "included_correction_for_periodic_images_eV": 0.0, "near_atoms_angstrom": {"F184": [0.0, 0.0, 0.0], "Mo20": [1.56, -0.63, -1.3], "Mo9": [-1.57, -0.63, -1.3], "Mo23": [-0.01, 2.22, -1.45], "S11": [0.0, 0.31, -2.84], "S7": [1.57, -2.44, 0.23], "S2": [-1.59, -2.45, 0.24], "S21": [3.13, 0.29, 0.24], "S4": [-3.13, 0.31, 0.22], "S24": [1.54, 3.02, 0.19], "S13": [-1.56, 3.02, 0.19], "Mo6": [0.0, -3.34, -1.32], "O149": [-1.74, 0.22, 3.57], "Mo35": [3.16, 2.11, -1.31], "Mo12": [-3.16, 2.12, -1.32], "S8": [1.6, -2.43, -2.85], "S3": [-1.61, -2.43, -2.84], "S25": [1.63, 3.08, -2.91], "S14": [-1.64, 3.09, -2.91]}}, {"charge": "−1", "net_spin_moment_mu_B": 0, "atoms": [{"atom": "F184", "bonds_angstrom": {"Mo23": 2.123, "Mo20": 2.125}, "bond_angles_degrees": [92.4], "iao_charge": -0.53}], "new_bonds_angstrom": {"Mo20–F184": 2.12, "Mo23–F184": 2.12}, "largest_move_of_a_host_atom_angstrom": {"within 5 Å": 1.38, "beyond": 1.52}, "localised_orbitals": [{"eV": 1.57, "spin": "both", "filling": 1.0, "share_on_the_near_atoms": 0.79, "largest_shares": {"Mo9": 0.43}}], "included_correction_for_periodic_images_eV": -0.01}], "higher_forms_with_the_passivant": {"charge 0": {"HSE06": [{"eV_higher": 0.09, "net_spin_moment_mu_B": 1, "new_bonds_angstrom": {"Mo20–F184": 2.13, "Mo23–F184": 2.13}}], "r²SCAN": [{"eV_higher": 0.13, "net_spin_moment_mu_B": 1, "new_bonds_angstrom": {"Mo9–F184": 2.14, "Mo23–F184": 2.14}}]}, "charge −1": {"r²SCAN": [{"eV_higher": 0.08, "net_spin_moment_mu_B": 0, "new_bonds_angstrom": {"Mo9–F184": 2.14, "Mo23–F184": 2.14}}, {"eV_higher": 0.12, "net_spin_moment_mu_B": 0, "new_bonds_angstrom": {"Mo9–F184": 2.14, "Mo23–F184": 2.14}}, {"eV_higher": 0.15, "net_spin_moment_mu_B": 0, "new_bonds_angstrom": {"Mo20–F184": 2.14, "Mo23–F184": 2.15}}, {"eV_higher": 0.21, "net_spin_moment_mu_B": 0, "new_bonds_angstrom": {"Mo9–F184": 2.15, "Mo20–F184": 2.14}}]}}, "charges_tried_and_not_held_with_the_passivant": {"r²SCAN": {"−4": "an electron lay in the stack's own empty states, wholly or in part"}}, "run_times": ["r²SCAN relaxation in our DFT code, 69 runs (182 to 184 atoms): 63 to 1,645 s each on 16 vCPUs (AMD EPYC, Intel Xeon).", "search of the defect's forms with the learned potential PET-MAD, 6 runs (182 to 184 atoms): 99 to 348 s each on 16 vCPUs (AMD EPYC, Intel Xeon).", "r²SCAN single point with a search for lower states in our DFT code, 11 runs (182 to 184 atoms): 199 to 640 s each on 16 vCPUs (AMD EPYC, Intel Xeon).", "r²SCAN rough single points on the proposed forms in our DFT code, 8 runs (182 to 184 atoms): 18 to 102 s each on 16 vCPUs (AMD EPYC, AMD EPYC 9755, Intel Xeon, Intel Xeon 6975P-C).", "relaxations with a learned potential, and not DFT, 27 runs (182 to 184 atoms): 4 to 22 s each on one shared H100.", "HSE06 relaxation in our DFT code (183 atoms): 453 s on 16 vCPUs (AMD EPYC).", "HSE06 single point with a search for lower states in our DFT code (183 atoms): 909 s on 16 vCPUs (AMD EPYC).", "HSE06 relaxation in our DFT code, 11 runs (182 to 184 atoms): 19 to 48 s each on one H200.", "HSE06 relaxation in our DFT code, 11 runs (182 to 184 atoms): 19 to 66 s each on one H100.", "HSE06 single point with a search for lower states in our DFT code, 8 runs (182 to 184 atoms): 35 to 78 s each on one H100.", "HSE06 single point with a search for lower states in our DFT code, 5 runs (182 to 184 atoms): 37 to 72 s each on one H200.", "HISS single point with a search for lower states in our DFT code, 4 runs (182 to 183 atoms): 59 to 261 s each on one H100.", "HISS single point with a search for lower states in our DFT code (183 atoms): 1,029 s on 16 vCPUs (AMD EPYC).", "HISS single point with a search for lower states in our DFT code, 3 runs (182 atoms): 88 to 121 s each on one H200.", "TASK single point with a search for lower states in our DFT code, 5 runs (182 to 183 atoms): 193 to 623 s each on 16 vCPUs (AMD EPYC).", "r²SCAN relaxation in our DFT code, 36 runs (183 to 184 atoms): 14 to 94 s each on one H100.", "r²SCAN single point with a search for lower states in our DFT code, 7 runs (183 to 184 atoms): 14 to 19 s each on one H100.", "TASK single point with a search for lower states in our DFT code, 3 runs (183 atoms): 14 to 20 s each on one H100."]}